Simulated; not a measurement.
{"case": "Al in place of Ge or Si at the interface of Si₀.₅Ge₀.₅ on Si(001)", "method": "The results below are calculated by density functional theory, and not measured. Each follows the name of its functional. The learned potential PET-MAD relaxed 226 starting structures. From its lowest and displacements of the best, r²SCAN in our DFT code (PAW, 500 eV, Gaussian smearing of 0.1 eV) relaxed 23 to 0.02 eV/Å on a shifted 3×3 k-mesh, and gave the listed sites' values on 7×7. The cell keeps the clean superlattice's size. HSE06, also in our DFT code, ran on the whole cell at r²SCAN's structures. Its value is its difference from r²SCAN on 3×3, added to r²SCAN's. Taking that on 2×2 instead moves the energies and shifts that are given by up to 0.01 eV. Band edges are the bulk crystal's in the same functional, placed in the cell by the potential at its atoms. For the lower density, only each region's lowest site, and any undistorted rival of a distorted one, were relaxed again by r²SCAN in a wider cell, with spin where they had it and values on 4×4. The meshes leave a change of under about 0.03 eV between the densities unresolved. A site has spin only where a moment is given. Nothing has spin–orbit coupling.", "check_against_measurements": "Eight partition energies, of B, P and As between Si or Ge and SiGe and of Be and Zn at junctions on GaAs and InP, were compared with values worked out from measured concentrations, after scaling to the measured alloy where that differed. r²SCAN had the preferred side right in all eight and missed them by 0.05 eV (root mean square), and HSE06 by 0.07 eV, against 0.12 eV for guessing no preference. Arsenic was tested only against Ge, and the values on Si are means over two ordered alloys, of which that with 25% Ge gave P no preference. No measurement tested the segregation energies to the interface itself, the shifts, the offsets, any interstitial, any other dopant or host, or any other sort of junction.", "numerical_checks": "In 13 cases at such junctions, r²SCAN single points in VASP came within 0.02 eV of our DFT code's for one segregation energy each and any shift, and a finer k-mesh moved those by up to 0.02 eV. A longer search found no lower site for that energy. In eight more, with Li, Na, Cu, Br, Tl, Pb, Sc and Cd, r²SCAN in VASP came within 0.03 eV.", "limits": "This is one ordered interface at 0 K, with one dopant atom in each cell. It has no steps, dislocations, vacancies, clusters or second phases, which can dominate a real sample, and nothing tests whether so much of the dopant would dissolve.", "interface": "Calculated figures here are r²SCAN's, unless another method is named. The cell is a coherent (001) superlattice of 27 Å of Si and 28 Å of Si₀.₅Ge₀.₅, in the diamond structure, at r²SCAN's lattice constant of Si (a = 5.444 Å). The Si₀.₅Ge₀.₅ is compressed by 1.9% in the plane. The Si₀.₅Ge₀.₅ is an ordered stand-in for the random alloy, in which every atom has two Ge and two Si neighbours. The atoms and the period were relaxed in r²SCAN from the ideal lattice's sites. No intermixed or stepped interface was tried, and there are no dislocations.", "definitions": "The segregation energy is that of the cell with Al on the lowest site found at the interface, less that with it on the lowest found in one side's interior, both in place of Ge or Si. It is negative where the dopant prefers the interface, which reaches from about 3.6 Å under the boundary to 2.8 Å over it. The boundary is the height at which Si, below, meets Si₀.₅Ge₀.₅. The energies in sites count from that lowest site at the interface. Every cell is neutral and has one dopant, so in an interior too the dopants form a sheet. Its carriers can pass to the other side, 1 to 2 nm away, so that reference isn't a bulk crystal's at a set Fermi level. The shift is the rise that the dopant gives to the bands of Si₀.₅Ge₀.₅ against those of Si, from the electrostatic potential at each side's deep atoms, followed along its slope to the boundary. Only one of the cell's two interfaces is doped. An offset is the edge of Si₀.₅Ge₀.₅ less that of Si. Al was also tried as an interstitial, with DFT only where the potential put that near the lowest. Sites that replace different atoms are compared at the chemical potentials that the crystals Si and SiGe set.", "warnings": ["The alloy is one ordered arrangement. In r²SCAN two such alloys on Si departed from a steady trend with Ge by about 0.1 eV in the conduction offset and 0.06 eV in donors' energies, so smaller values needn't have a random alloy's sign."], "dopant_density_in_1e14_per_cm2": 1.69, "segregation_energy_eV": {"from the interior of Si": {"r2SCAN": -0.34, "HSE06": -0.35}, "from the interior of Si₀.₅Ge₀.₅": {"r2SCAN": 0.06, "HSE06": 0.07}}, "band_offset_shift_eV": {"r2SCAN": null, "HSE06": null}, "lowest_site_at_the_interface": {"relaxed_in": "r2SCAN", "place": "the second atomic layer of Si₀.₅Ge₀.₅", "sort": "in place of Si", "height_over_the_boundary_A": 2.1, "neighbours": "2 Si at 2.41 Å and 2 Ge at 2.42 to 2.43 Å", "replaces_atom": 87}, "partition_energy_eV": {"inside Si₀.₅Ge₀.₅ less inside Si": {"r2SCAN": -0.4, "HSE06": -0.42}}, "band_offsets_eV": {"r2SCAN": {"clean": {"valence": 0.33, "conduction": 0.1}}, "HSE06": {"clean": {"valence": 0.38, "conduction": 0.08}}}, "at_a_lower_density_in_r2SCAN": {"dopant_density_in_1e14_per_cm2": 0.84, "segregation_energy_eV": {"from the interior of Si": -0.3, "from the interior of Si₀.₅Ge₀.₅": 0.08}, "band_offset_shift_eV": null, "neighbours_at_the_interface": "2 Si at 2.41 Å and 2 Ge at 2.43 Å"}, "sites": [{"relaxed_in": "r2SCAN", "place": "the interior of Si", "sort": "in place of Si", "height_over_the_boundary_A": -14.3, "neighbours": "4 Si at 2.41 to 2.42 Å", "replaces_atom": 37, "counts_as_the_interface": false, "energy_eV": {"r2SCAN": 0.34, "HSE06": 0.35}}, {"relaxed_in": "r2SCAN", "place": "the sixth atomic layer of Si", "sort": "in place of Si", "height_over_the_boundary_A": -7.5, "neighbours": "4 Si at 2.41 to 2.42 Å", "replaces_atom": 57, "counts_as_the_interface": false, "energy_eV": {"r2SCAN": 0.33}}, {"relaxed_in": "r2SCAN", "place": "the third atomic layer of Si", "sort": "in place of Si", "height_over_the_boundary_A": -3.4, "neighbours": "4 Si at 2.41 to 2.42 Å", "replaces_atom": 71, "counts_as_the_interface": true, "energy_eV": {"r2SCAN": 0.27}, "band_offset_shift_eV": {"r2SCAN": null}}, {"relaxed_in": "r2SCAN", "place": "the first atomic layer of Si", "sort": "in place of Si", "height_over_the_boundary_A": -0.7, "neighbours": "3 Si at 2.41 to 2.42 Å and 1 Ge at 2.44 Å", "replaces_atom": 77, "counts_as_the_interface": true, "energy_eV": {"r2SCAN": 0.14}, "band_offset_shift_eV": {"r2SCAN": null}}, {"relaxed_in": "r2SCAN", "place": "the first atomic layer of Si₀.₅Ge₀.₅", "sort": "in place of Si", "height_over_the_boundary_A": 0.7, "neighbours": "3 Si at 2.40 to 2.42 Å and 1 Ge at 2.44 Å", "replaces_atom": 83, "counts_as_the_interface": true, "energy_eV": {"r2SCAN": 0.11}, "band_offset_shift_eV": {"r2SCAN": null}}, {"relaxed_in": "r2SCAN", "place": "the second atomic layer of Si₀.₅Ge₀.₅", "sort": "in place of Ge", "height_over_the_boundary_A": 2.1, "neighbours": "2 Si at 2.41 Å and 2 Ge at 2.42 to 2.43 Å", "replaces_atom": 85, "counts_as_the_interface": true, "energy_eV": {"r2SCAN": 0.05, "HSE06": 0.06}, "band_offset_shift_eV": {"r2SCAN": null, "HSE06": null}}, {"relaxed_in": "r2SCAN", "place": "the second atomic layer of Si₀.₅Ge₀.₅", "sort": "in place of Si", "height_over_the_boundary_A": 2.1, "neighbours": "2 Si at 2.41 Å and 2 Ge at 2.42 to 2.43 Å", "replaces_atom": 87, "counts_as_the_interface": true, "energy_eV": {"r2SCAN": 0.0, "HSE06": 0.0}, "band_offset_shift_eV": {"r2SCAN": null, "HSE06": null}}, {"relaxed_in": "r2SCAN", "place": "the interior of Si₀.₅Ge₀.₅", "sort": "in place of Ge", "height_over_the_boundary_A": 13.3, "neighbours": "2 Si at 2.41 Å and 2 Ge at 2.42 Å", "replaces_atom": 117, "counts_as_the_interface": false, "energy_eV": {"r2SCAN": 0.0}}, {"relaxed_in": "r2SCAN", "place": "the interior of Si₀.₅Ge₀.₅", "sort": "in place of Si", "height_over_the_boundary_A": 13.3, "neighbours": "2 Si at 2.41 Å and 2 Ge at 2.42 to 2.43 Å", "replaces_atom": 119, "counts_as_the_interface": false, "energy_eV": {"r2SCAN": -0.06, "HSE06": -0.07}}], "change_in_an_electrons_potential_energy": {"about": "In r²SCAN, with the dopant on that lowest site: the median over the other atoms in slices of 4 Å, against the deep atoms of Si.", "height_over_the_boundary_A": [-26, -22, -18, -14, -10, -6, -2, 2, 6, 11, 14, 18, 22, 26], "eV": [-0.07, -0.05, -0.03, -0.01, 0.02, 0.05, 0.13, 0.1, 0.02, -0.08, -0.1, -0.1, -0.1, -0.08]}, "why_null": ["For r²SCAN's shift, HSE06's shift, the lower density's shift and a shift in sites: the doped cell has a partly filled band or bent bands, so that the shift depends on where it's read."], "structures": {"about": "Cartesian positions in Å, both relaxed in r²SCAN. The doped one has the lowest site at the interface, and began from PET-MAD's relaxed structure. Atoms count from 1.", "cell": [[7.6995, 0.0, 0.0], [0.0, 7.6995, 0.0], [0.0, 0.0, 55.3415]], "boundary_z": 27.25, "clean": ["Si 0.008 -0.029 0.707", "Si 3.858 3.821 0.707", "Si 3.843 0.025 0.694", "Si -0.007 3.874 0.694", "Si 1.928 0.006 2.065", "Si 5.778 3.856 2.066", "Si 5.772 -0.008 2.053", "Si 1.922 3.841 2.052", "Si 1.918 1.927 3.427", "Si 5.767 5.777 3.427", "Si 1.932 5.771 3.414", "Si 5.782 1.921 3.414", "Si 3.852 1.925 4.776", "Si 0.003 5.775 4.775", "Si 3.846 5.772 4.788", "Si -0.003 1.922 4.788", "Si 0.001 -0.004 6.144", "Si 3.850 3.846 6.144", "Si 3.849 0.001 6.142", "Si -0.001 3.851 6.142", "Si 1.925 0.000 7.505", "Si 5.775 3.850 7.505", "Si 5.774 -0.003 7.503", "Si 1.924 3.847 7.503", "Si 1.923 1.924 8.866", "Si 5.773 5.774 8.866", "Si 1.926 5.773 8.864", "Si 5.775 1.923 8.864", "Si 3.850 1.924 10.226", "Si 0.000 5.773 10.226", "Si 3.849 5.773 10.227", "Si -0.001 1.924 10.227", "Si -0.001 -0.002 11.588", "Si 3.850 3.848 11.588", "Si 3.849 -0.001 11.588", "Si 0.000 3.849 11.588", "Si 1.924 -0.001 12.949", "Si 5.774 3.849 12.949", "Si 5.774 -0.001 12.949", "Si 1.925 3.848 12.949", "Si 1.925 1.923 14.311", "Si 5.774 5.773 14.311", "Si 1.924 5.774 14.310", "Si 5.774 1.924 14.310", "Si 3.849 1.923 15.672", "Si 0.000 5.773 15.672", "Si 3.849 5.774 15.672", "Si 0.000 1.924 15.672", "Si -0.001 -0.001 17.032", "Si 3.849 3.849 17.032", "Si 3.850 -0.002 17.034", "Si 0.000 3.848 17.034", "Si 1.923 -0.001 18.394", "Si 5.773 3.849 18.393", "Si 5.775 0.000 18.395", "Si 1.925 3.849 18.395", "Si 1.925 1.923 19.755", "Si 5.775 5.773 19.755", "Si 1.924 5.775 19.757", "Si 5.774 1.925 19.757", "Si 3.849 1.922 21.118", "Si -0.001 5.772 21.118", "Si 3.851 5.778 21.116", "Si 0.001 1.928 21.116", "Si -0.003 0.002 22.472", "Si 3.847 3.852 22.472", "Si 3.852 -0.001 22.485", "Si 0.003 3.849 22.485", "Si 1.917 -0.001 23.833", "Si 5.768 3.848 23.833", "Si 5.782 0.004 23.846", "Si 1.932 3.854 23.846", "Si 1.929 1.919 25.195", "Si 5.779 5.769 25.195", "Si 1.922 5.784 25.208", "Si 5.772 1.934 25.208", "Si 3.844 1.901 26.567", "Si -0.007 5.751 26.567", "Si 3.858 5.804 26.553", "Si 0.008 1.955 26.553", "Ge -0.032 0.011 27.934", "Ge 3.818 3.860 27.934", "Si 3.875 -0.005 27.949", "Si 0.025 3.845 27.950", "Ge 1.940 -0.030 29.343", "Ge 5.789 3.819 29.343", "Si 5.756 0.026 29.358", "Si 1.906 3.877 29.358", "Ge 1.954 1.942 30.748", "Ge 5.804 5.792 30.748", "Si 1.897 5.758 30.763", "Si 5.746 1.907 30.763", "Si 3.866 1.905 32.169", "Si 0.016 5.754 32.169", "Ge 3.832 5.799 32.154", "Ge -0.018 1.949 32.154", "Ge -0.024 -0.017 33.567", "Ge 3.826 3.833 33.566", "Si 3.870 0.018 33.569", "Si 0.020 3.867 33.569", "Ge 1.945 -0.023 34.973", "Ge 5.794 3.827 34.972", "Si 5.754 0.022 34.976", "Si 1.905 3.871 34.975", "Ge 1.948 1.946 36.379", "Ge 5.797 5.796 36.379", "Si 1.903 5.756 36.381", "Si 5.753 1.907 36.381", "Si 3.869 1.906 37.788", "Si 0.018 5.756 37.787", "Ge 3.828 5.797 37.785", "Ge -0.021 1.948 37.785", "Ge -0.023 -0.020 39.192", "Ge 3.827 3.830 39.192", "Si 3.869 0.020 39.192", "Si 0.019 3.870 39.192", "Ge 1.945 -0.021 40.598", "Ge 5.796 3.829 40.598", "Si 5.754 0.021 40.598", "Si 1.904 3.871 40.598", "Ge 1.945 1.948 42.004", "Ge 5.796 5.797 42.004", "Si 1.904 5.756 42.004", "Si 5.754 1.906 42.004", "Si 3.869 1.907 43.410", "Si 0.019 5.756 43.410", "Ge 3.827 5.797 43.410", "Ge -0.023 1.947 43.411", "Ge -0.022 -0.021 44.818", "Ge 3.828 3.829 44.817", "Si 3.868 0.021 44.815", "Si 0.018 3.871 44.815", "Ge 1.948 -0.020 46.224", "Ge 5.796 3.830 46.224", "Si 5.752 0.021 46.221", "Si 1.903 3.870 46.221", "Ge 1.945 1.949 47.629", "Ge 5.793 5.799 47.630", "Si 1.904 5.755 47.627", "Si 5.754 1.905 47.627", "Si 3.870 1.909 49.033", "Si 0.019 5.759 49.032", "Ge 3.825 5.792 49.036", "Ge -0.024 1.943 49.036", "Ge -0.018 -0.023 50.448", "Ge 3.832 3.826 50.448", "Si 3.865 0.022 50.433", "Si 0.016 3.872 50.433", "Ge 1.954 -0.016 51.854", "Ge 5.804 3.833 51.854", "Si 5.746 0.018 51.839", "Si 1.897 3.869 51.839", "Ge 1.939 1.957 53.259", "Ge 5.790 5.806 53.259", "Si 1.906 5.749 53.245", "Si 5.756 1.899 53.244", "Si 3.875 1.930 54.652", "Si 0.025 5.780 54.653", "Ge 3.818 5.765 54.668", "Ge -0.032 1.915 54.668"], "doped": ["Si -0.014 -0.013 0.714", "Si 3.836 3.837 0.714", "Si 3.821 0.041 0.700", "Si -0.029 3.891 0.700", "Si 1.906 0.023 2.071", "Si 5.756 3.873 2.071", "Si 5.750 0.008 2.057", "Si 1.900 3.858 2.057", "Si 1.896 1.944 3.431", "Si 5.746 5.794 3.431", "Si 1.910 5.788 3.417", "Si 5.760 1.938 3.417", "Si 3.831 1.943 4.777", "Si -0.019 5.793 4.777", "Si 3.825 5.790 4.790", "Si -0.025 1.941 4.790", "Si -0.020 0.014 6.144", "Si 3.829 3.864 6.144", "Si 3.827 0.020 6.142", "Si -0.022 3.870 6.142", "Si 1.904 0.020 7.504", "Si 5.754 3.869 7.504", "Si 5.753 0.017 7.501", "Si 1.903 3.867 7.502", "Si 1.903 1.944 8.863", "Si 5.752 5.794 8.863", "Si 1.905 5.793 8.861", "Si 5.755 1.943 8.861", "Si 3.829 1.944 10.221", "Si -0.021 5.795 10.221", "Si 3.828 5.794 10.223", "Si -0.022 1.944 10.222", "Si -0.021 0.019 11.582", "Si 3.829 3.869 11.581", "Si 3.829 0.020 11.582", "Si -0.022 3.870 11.581", "Si 1.904 0.020 12.941", "Si 5.754 3.870 12.941", "Si 5.754 0.020 12.942", "Si 1.904 3.870 12.939", "Si 1.904 1.946 14.300", "Si 5.754 5.794 14.301", "Si 1.904 5.794 14.299", "Si 5.754 1.946 14.301", "Si 3.828 1.946 15.660", "Si -0.020 5.794 15.660", "Si 3.828 5.795 15.660", "Si -0.020 1.947 15.660", "Si -0.019 0.021 17.017", "Si 3.828 3.871 17.021", "Si 3.827 0.021 17.018", "Si -0.020 3.871 17.022", "Si 1.903 0.021 18.380", "Si 5.753 3.871 18.380", "Si 5.754 0.022 18.373", "Si 1.905 3.872 18.384", "Si 1.904 1.944 19.741", "Si 5.754 5.800 19.734", "Si 1.904 5.799 19.743", "Si 5.753 1.943 19.735", "Si 3.832 1.940 21.099", "Si -0.026 5.799 21.098", "Si 3.833 5.803 21.098", "Si -0.024 1.945 21.096", "Si -0.026 0.023 22.459", "Si 3.834 3.872 22.443", "Si 3.833 0.021 22.472", "Si -0.030 3.871 22.452", "Si 1.897 0.019 23.820", "Si 5.746 3.869 23.818", "Si 5.760 0.025 23.838", "Si 1.907 3.873 23.788", "Si 1.904 1.963 25.151", "Si 5.757 5.786 25.186", "Si 1.899 5.778 25.161", "Si 5.751 1.957 25.198", "Si 3.803 1.927 26.537", "Si -0.010 5.765 26.541", "Si 3.816 5.815 26.524", "Si 0.003 1.973 26.531", "Ge -0.044 0.024 27.885", "Ge 3.805 3.878 27.932", "Si 3.816 0.013 27.885", "Si 0.001 3.862 27.944", "Ge 1.911 -0.015 29.313", "Ge 5.772 3.840 29.362", "Al 5.727 0.054 29.352", "Si 1.886 3.894 29.354", "Ge 1.932 1.952 30.743", "Ge 5.795 5.797 30.792", "Si 1.878 5.780 30.760", "Si 5.723 1.964 30.829", "Si 3.832 1.945 32.196", "Si 0.003 5.749 32.190", "Ge 3.813 5.800 32.169", "Ge -0.029 1.988 32.180", "Ge -0.044 -0.001 33.572", "Ge 3.774 3.856 33.613", "Si 3.843 0.034 33.576", "Si 0.023 3.885 33.619", "Ge 1.921 -0.008 34.987", "Ge 5.769 3.843 34.985", "Si 5.731 0.038 34.981", "Si 1.881 3.891 35.039", "Ge 1.925 1.950 36.411", "Ge 5.773 5.814 36.393", "Si 1.879 5.785 36.419", "Si 5.729 1.920 36.395", "Si 3.850 1.916 37.809", "Si -0.011 5.775 37.810", "Ge 3.811 5.818 37.808", "Ge -0.050 1.958 37.805", "Ge -0.052 -0.004 39.217", "Ge 3.805 3.844 39.208", "Si 3.850 0.036 39.218", "Si -0.007 3.884 39.208", "Ge 1.921 -0.007 40.615", "Ge 5.772 3.842 40.616", "Si 5.730 0.035 40.625", "Si 1.880 3.884 40.612", "Ge 1.922 1.962 42.019", "Ge 5.772 5.808 42.023", "Si 1.880 5.768 42.019", "Si 5.730 1.922 42.025", "Si 3.843 1.921 43.427", "Si -0.004 5.769 43.426", "Ge 3.802 5.809 43.426", "Ge -0.045 1.962 43.427", "Ge -0.045 -0.007 44.832", "Ge 3.803 3.843 44.834", "Si 3.844 0.034 44.830", "Si -0.004 3.884 44.832", "Ge 1.923 -0.006 46.238", "Ge 5.773 3.844 46.238", "Si 5.729 0.034 46.234", "Si 1.879 3.884 46.237", "Ge 1.921 1.962 47.644", "Ge 5.771 5.812 47.643", "Si 1.881 5.769 47.641", "Si 5.731 1.918 47.640", "Si 3.846 1.923 49.046", "Si -0.004 5.773 49.046", "Ge 3.802 5.807 49.049", "Ge -0.048 1.957 49.048", "Ge -0.042 -0.009 50.460", "Ge 3.809 3.841 50.459", "Si 3.843 0.036 50.445", "Si -0.007 3.885 50.444", "Ge 1.931 -0.001 51.865", "Ge 5.781 3.848 51.865", "Si 5.723 0.033 51.850", "Si 1.873 3.882 51.849", "Ge 1.917 1.971 53.268", "Ge 5.767 5.821 53.269", "Si 1.884 5.763 53.253", "Si 5.734 1.914 53.254", "Si 3.853 1.946 54.661", "Si 0.003 5.796 54.661", "Ge 3.795 5.781 54.676", "Ge -0.054 1.931 54.676"]}, "run_times": ["r²SCAN relaxation in our DFT code, 28 runs (160 to 320 atoms): 76 to 349 s each on 16 vCPUs (AMD EPYC, Intel Xeon).", "search of the dopant's sites with the learned potential PET-MAD (160 atoms): 319 s on 16 vCPUs (Intel Xeon).", "r²SCAN single point in our DFT code, 31 runs (2 to 160 atoms): 4 to 402 s each on 16 vCPUs (AMD EPYC, Intel Xeon).", "HSE06 single point in our DFT code, 5 runs (160 atoms): 149 to 194 s each on 32 vCPUs (AMD EPYC).", "HSE06 single point in our DFT code, 7 runs (2 to 160 atoms): 7 to 188 s each on 16 vCPUs (AMD EPYC).", "r²SCAN single point in our DFT code, 4 runs (320 atoms): 284 to 390 s each on 32 vCPUs (AMD EPYC).", "r²SCAN band edges of a bulk crystal in our DFT code, 4 runs (2 to 8 atoms): 4 to 14 s each on 16 vCPUs (AMD EPYC).", "HSE06 band edges of a bulk crystal in our DFT code, 2 runs (2 to 8 atoms): 6 to 22 s each on 16 vCPUs (AMD EPYC)."]}